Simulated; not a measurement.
{"formula": "AcPdSb", "space_group": "P6_3/mmc", "property": "orbital make-up of the electronic states", "method": {"name": "r²SCAN+rVV10, with Löwdin's projections of the states", "program": "our DFT code", "known_error": "In our tests on 61 crystals, our DFT code and VASP agreed within 0.05 eV on a centre and 1 point on a share nine times in ten, but another choice of orbitals often changes a share by 10 to 60% of itself, and typically moves a centre by 0.1 eV, or by 0.3 for an early metal's d and 0.7 for a metal's p."}, "notes": ["Our DFT code projects the states on free atoms' orbitals, made orthogonal by Löwdin's method, and our own script averages over energy, so counts and shares are approximate.", "A shell's centre is the mean energy of the middle 80% of its filled states, over all its element's atoms, and its marks are the means around their 10% and 90% points. Its count includes its share of the bonds, so a formally empty shell has one too.", "Energies are from the Fermi level, and states are counted down to −12 eV, or −17 for Ac 6d, Sb 5s and Sb 5p. A shell may have gaps between its marks, so its centre is a mean and needn't be a level. Weight in a distant band can pull a mark far out, and the centre too.", "Densities of states are of both spins, and are converged to about 5%, except beside narrow peaks and in dips. Those at the Fermi level are averaged over about 0.1 eV, so beside a steep edge they take in its tail.", "The rest of the states lies in shells that aren't named, such as most elements' outer s, or in no orbital, as between the atoms. Most metals' empty p shells aren't projected on, so their neighbours' counts and shares take in part of that weight.", "The d shell of Ac is wide enough to take in part of the neighbours' states, so its weight in the filled states and at the Fermi level can be too high.", "The f shell of Ac is empty in the free atom, so its count is mixed in from other states, and its weight in the filled states and at the Fermi level depends much on the projection.", "These states are calculated without spin–orbit coupling, which would split Sb 5p."], "values": {"filled_shells": {"Ac 6d": {"electrons_per_atom": 2.0, "centre_eV": null, "lower_mark_eV": null, "upper_mark_eV": -1.2}, "Ac 5f": {"electrons_per_atom": 0.4, "centre_eV": -3.16, "lower_mark_eV": -8.5, "upper_mark_eV": -1.1}, "Pd 4d": {"electrons_per_atom": 9.3, "centre_eV": -3.39, "lower_mark_eV": -4.6, "upper_mark_eV": -2.0}, "Sb 5s": {"electrons_per_atom": 1.4, "centre_eV": -10.01, "lower_mark_eV": -10.5, "upper_mark_eV": -7.3}, "Sb 5p": {"electrons_per_atom": 3.6, "centre_eV": -3.19, "lower_mark_eV": -5.4, "upper_mark_eV": -1.3}}, "states_at_the_fermi_level_per_eV_per_atom": 0.13, "mean_states_per_eV_per_atom_in_ranges_from_the_fermi_level": {"−1.5 to 0 eV": 0.4, "−0.3 to 0 eV": 0.055, "0 to 0.3 eV": 0.67, "0 to 1.5 eV": 0.45}, "shares_at_the_fermi_level_percent": {"Ac 6d": 62, "Sb 5p": 13, "Pd 4d": 7, "Ac 5f": 4, "the rest": 13}, "states_at_the_fermi_level_per_eV_per_atom_of_its_element": {"Ac 6d": 0.24, "Ac 5f": 0.016, "Pd 4d": 0.028, "Sb 5s": 0.002, "Sb 5p": 0.049}}, "structure": {"cell": {"a": 4.673, "c": 8.599}, "sites": [["Ac", "2a", 0, 0, 0], ["Pd", "2c", "1/3", "2/3", 0.25], ["Sb", "2d", "1/3", "2/3", 0.75]], "relaxed_in": "r²SCAN+rVV10", "starting_structure": "a calculated one from the Alexandria database"}, "ground_state": {"method": "r²SCAN+rVV10", "program": "our DFT code", "energy_above_hull_meV_per_atom": 0, "magnetic_order": "none"}, "notes_on_the_results": {"notes": ["Part of Ac 6d lies far down, among the s bands, which pull its lower mark down to −8.8 eV, and can pull its centre too, which comes out at −3.38 eV, so neither is given as a value.", "Within 1.5 eV of the Fermi level the density of states, per eV and atom and averaged over about 0.1 eV, is highest (1.43) at −1.35 eV. It stays above half of that from −1.78 to −1.23 eV, which reaches beyond those 1.5 eV. Within 1.5 eV of the Fermi level it is lowest (0.049) at −0.15 eV."]}, "run_times": {"this_property": ["Our DFT code, r²SCAN+rVV10 single point with density of states (6 atoms, 324 k-points, 2,048-point k-mesh for the density of states): 12 s on 16 vCPUs (AMD EPYC)."]}}